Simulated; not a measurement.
{"formula": "Zr4CuZn", "space_group": "P4/mcc", "property": "electric field gradients and quadrupole couplings", "method": {"name": "r²SCAN", "program": "dft", "known_error": "In our tests on 74 crystals, 83 quadrupole couplings of various elements lay typically 10% from the measured ones, and within 25% four times in five, though small ones can be far off."}, "notes": ["The gradients are for atoms at rest. Vzz is the tensor's principal value of largest size. A coupling is the size of eQVzz/h, for the isotope's tabulated quadrupole moment Q (Stone, IAEA, INDC(NDS)-0833, 2021)."], "caution": "Some of these results are doubtful; see the notes after them.", "values": {"sites": {"Zr": {"Vzz_1e21_V_per_m2": -8.09, "asymmetry": 0.86, "isotope": "91Zr", "quadrupole_coupling_size_MHz": 34.4, "highest_NQR_line_MHz": 9.32}, "Cu": {"Vzz_1e21_V_per_m2": 1.57, "asymmetry": 0.0, "Vzz_axis": "along c (towards a neighbouring Cu)", "isotope": "63Cu", "quadrupole_coupling_size_MHz": 8.34, "highest_NQR_line_MHz": 4.17}, "Zn": {"Vzz_1e21_V_per_m2": 4.52, "asymmetry": 0.0, "isotope": "67Zn", "quadrupole_coupling_size_MHz": 13.3, "highest_NQR_line_MHz": 4.0}}}, "structure": {"cell": {"a": 6.896, "c": 4.919}, "sites": [["Zr", "8m", 0.1518, 0.3419, 0], ["Cu", "2a", 0, 0, 0.25], ["Zn", "2c", 0.5, 0.5, 0.25]], "relaxed_in": "r²SCAN", "starting_structure": "a calculated one from the Alexandria database"}, "ground_state": {"method": "r²SCAN", "program": "dft", "energy_above_hull_meV_per_atom": 21, "magnetic_order": "none"}, "notes_on_the_results": {"notes": ["By Löwdin's projections, Cu's d orbitals hold 9.65 electrons, and dxy + dx²−y² − (dxz + dyz)/2 − dz² is −0.02, with z along the axis of Vzz. These counts move charge from anions to cations, so they compare only between sites with like neighbours, and to about 0.03 electron. A positive imbalance makes Vzz more positive, but uneven p orbitals, which aren't counted, often outweigh it.", "At Zr and Zn, a coarser mesh of k-points may change the gradient by up to a quarter, or by 0.04 × 10²¹ V/m² where it is small.", "Where the asymmetry is near 1, Vzz's sign and axis say little.", "The remaining notes are on the crystal's structure and ground state.", "Another structure of this formula, one from OQMD in space group P4/mmm, lies 10 meV per atom below the crystal."]}, "run_times": {"this_property": ["r²SCAN single point with electric field gradients (12 atoms, 784 k-points): 17 s on 16 vCPUs (Intel Xeon).", "r²SCAN single point with electric field gradients (12 atoms, 350 k-points): 18 s on 4 vCPUs (AMD EPYC).", "r²SCAN single point (12 atoms, 350 k-points): 20 s on 4 vCPUs (AMD EPYC).", "Together these used 7.1 vCPU-minutes."]}}